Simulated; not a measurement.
{"formula": "LaNi2GeP", "space_group": "P4/nmm", "property": "relaxed structure and formation energy", "method": {"name": "r²SCAN", "program": "dft", "known_error": "On compounds other than oxides and halides in our tests, it missed measured formation enthalpies by 0.06 eV per atom and volumes by 1.6% on average. Its competing phases and elements may have used one too. Put on one zero, their energies agreed within 0.13 meV per atom in nine of ten, but about one magnetic run in fifty ended in another state."}, "notes": ["A learned potential took the relaxation's first steps, and DFT finished it. No distortion of lower symmetry was looked for, except any that an order of spins or orbitals brings, so the crystal may be unstable against one.", "The hull is built from a list of measured and predicted phases of these elements, in the same method. Most of those were relaxed by a learned potential and then loosely by DFT, which in a few left the potential's cell as it was.", "In our tests the cohesive energies of 22 transition metals missed by 0.4 eV per atom on average, and a compound carries its elements' errors in proportion.", "The states at the Fermi level are averaged over about 0.1 eV.", "A label such as Ni1 counts that element's sites, in the structure's order."], "caution": "Some of these results are doubtful; see the notes after them.", "structure": {"origin_choice": 2, "cell": {"a": 4.078, "c": 9.637}, "sites": [["La", "2c", 0.25, 0.25, 0.2402], ["Ni", "2a", 0.75, 0.25, 0], ["Ni", "2c", 0.25, 0.25, 0.6351], ["Ge", "2b", 0.75, 0.25, 0.5], ["P", "2c", 0.25, 0.25, 0.8762]], "relaxed_in": "r²SCAN", "before_relaxation": {"source": "a calculated one from the Open Quantum Materials Database", "space_group": "P4/nmm", "origin_choice": 2, "cell": {"a": 4.091, "c": 9.7}, "sites": [["La", "2c", 0.25, 0.25, 0.2398], ["Ni", "2a", 0.75, 0.25, 0], ["Ni", "2c", 0.25, 0.25, 0.6367], ["Ge", "2b", 0.75, 0.25, 0.5], ["P", "2c", 0.25, 0.25, 0.8758]]}}, "values": {"formation_energy_eV_per_atom": -0.923, "energy_above_hull_meV_per_atom": 0, "cohesive_energy_eV_per_atom": 5.02, "band_gap_eV": 0.0, "states_at_fermi_level_per_eV_per_atom": 0.48, "unenhanced_sommerfeld_coefficient_mJ_per_K2_per_mol_of_atoms": 1.13, "density_g_per_cm3": 7.46, "volume_Å3_per_atom": 16.03, "magnetic_order": "none", "dimensions_of_bonding": 3, "is_polar": false, "nearest_neighbours_Å": {"Ni–P": 2.32, "Ni–Ge": 2.42, "La–Ni": 3.08}, "neighbours": {"La": "8 Ni (4 at 3.08 and 4 at 3.12 Å), 4 P at 3.09 Å and 4 Ge at 3.23 Å [1 more P at 3.51 Å]", "Ni1": "4 P at 2.36 Å, 4 Ni at 2.88 Å and 4 La at 3.08 Å [NiP₄ tetrahedron, angles 105 to 119°]", "Ni2": "1 P at 2.32 Å, 4 Ge at 2.42 Å and 4 La at 3.12 Å", "Ge": "4 Ni at 2.42 Å, 4 Ge at 2.88 Å and 4 La at 3.23 Å [distorted cuboctahedron]", "P": "5 Ni (1 at 2.32 and 4 at 2.36 Å) and 4 La at 3.09 Å"}, "lowest_mixture_of_other_formulas": [{"formula": "LaNi5P3", "space_group": "Cmcm", "share_of_atoms": 0.45, "formation_energy_eV_per_atom": -0.864, "structure_is_from": "the Materials Project"}, {"formula": "LaNi2Ge2", "space_group": "I4/mmm", "share_of_atoms": 0.25, "formation_energy_eV_per_atom": -0.701, "structure_is_from": "the Materials Project"}, {"formula": "LaNiGe2", "space_group": "Cmcm", "share_of_atoms": 0.2, "formation_energy_eV_per_atom": -0.809, "structure_is_from": "the Materials Project"}, {"formula": "LaP", "space_group": "Fm-3m", "share_of_atoms": 0.1, "formation_energy_eV_per_atom": -1.823, "structure_is_from": "the Materials Project"}], "energy_above_that_mixture_meV_per_atom": -15}, "notes_on_the_results": {"notes": ["Through its 4 P, La shares edges with 4 La and 4 Ni, and corners with 4 La (La–P–La 137°) and 12 Ni. Through its 4 P, Ni1 shares edges with 4 La and 4 Ni, and corners with 8 La and 8 Ni (Ni–P–Ni 119 to 120°). Through its 1 P, Ni2 shares corners with 4 La and 4 Ni (Ni–P–Ni 120°). That count leaves out Ge.", "The formation energy is relative to double hcp La, ferromagnetic fcc Ni, diamond Ge and black P (measured enthalpies usually start from red P or else from white P, which lies higher).", "Learned potentials relaxed some other structures of this formula and put them higher, and DFT didn't calculate them, so one may still be lower. The nearest is in space group I4mm, and is estimated to lie about 35 meV per atom higher.", "The relaxed crystal is itself among the listed phases, one from OQMD.", "No lower state came from starting with parallel or opposed spins."]}, "run_times": {"relaxation_and_ground_state": ["The learned potential PET-OMat, first guess at the structure, which DFT may not use (10 atoms): 10 s on 4 vCPUs (AMD EPYC).", "r²SCAN single point, 10 runs: from 9 s (10 atoms, 216 k-points, light settings) to 33 s (20 atoms, 98 k-points, spin-polarised, light settings) on 4 vCPUs (AMD EPYC), summing to 2.9 min.", "r²SCAN single point, 2 runs (20 atoms, spin-polarised, light settings): 19 s (100 k-points) and 24 s (108 k-points) on 16 vCPUs (AMD EPYC).", "r²SCAN relaxation (10 atoms, 256 k-points, 5 steps): 9 s on 16 vCPUs (AMD EPYC).", "r²SCAN single point with band energies (10 atoms, 294 k-points, bands at 148 k-points): 14 s on 16 vCPUs (AMD EPYC).", "Together these used 30 vCPU-minutes."]}}